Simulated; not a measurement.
{"film": "amorphous InGaZnO₄", "defect": "one added H", "series": "Added H atoms in amorphous InGaZnO₄, from site to site", "method": "Plane-wave PAW DFT in our DFT code, at the one k-point (¼, ¼, ¼) and at the film's own fixed lattice. r²SCAN found the structures, with the middle of a smooth cutoff at 330 eV in the searches and then at 540 eV. HSE06, DD-PBE0 and HISS are single points at those structures, at 510 eV. DD-PBE0 has 1/ε∞ = 0.276 of exact exchange, by the film's calculated ε∞, and HISS is a double range-separated hybrid. An even number of electrons was relaxed without spin, and then tested for a lower magnetic state in r²SCAN, but in the hybrids only at saddles with a narrow gap. \"HSE06, relaxed\" is no single point, but has each structure converged again in HSE06. At each charge DFT relaxed starting structures about the site, and for a full shell that stayed there a learned potential proposed more. The lowest form at the site was taken, which needn't be the lowest in the cell. Where hops were searched, it then settled, step by step, into any lower minimum that it reaches with its electrons kept, either over less than 0.2 eV or, if that minimum is no hop away, by a way no higher than its lowest hop. Values are for the settled form unless they say otherwise. H was searched throughout one sphere, of radius 3.5 Å about an O, so its forms lie at different places. At +1 it's a hydroxyl. At −1 it was searched as H⁻ on metal, and separately as a hydroxyl beside two electrons that metals trap within 4.2 Å of the H, and a level takes the lower of those in each method unless it says otherwise. That second search mostly began by drawing two metals together as the O between them made way. It had no learned potential, hops or settling, so how fast its form arises is unknown, and charge 0 wasn't started from it. A formation energy has the Fermi level at the conduction edge, counts O from ½O₂ and H from ½H₂ at rest, and has Kumagai and Oba's correction for a charge's images. A level (q/q′) is the Fermi level at which those charges tie. Levels are counted from the same method's conduction edge in the perfect cell, with its atoms at rest, so a negative one is in the gap and a positive one in the band. That edge is at Γ, from a 2×2×2 mesh. Electrons that spread over more than a quarter of the atoms are the band's, and give no value. Atoms' shares and charges, lengths and harmonic wavenumbers are r²SCAN's. A free energy adds the ideal gas and three modes for each atom that comes or goes, and no other change in the film's vibrations or edges. To see whether the glass itself had relaxed, each full shell's form was undone, with any missing O put back in the best of up to 25 holes. A form one hop away wasn't, and may include such a gain. It's the end of one of the lowest few hops, and others may end lower. In, Ga and Zn count as bonded to O within 2.65, 2.35 and 2.5 Å, and to H within 2.45, 2.2 and 2.25. A bond to O is broken or made if it passes that by 0.15 Å on both sides. Coordinates are in Å from the O, the vacant site, the H or the middle of two H.", "film's_making": "The film is modelled by 8 cubic, periodic and stoichiometric cells of 168 atoms, with no surface and no hydrogen of their own. A learned potential cooled each from a melt, at 10 K/ps from 1,900 to 700 K, at no pressure. r²SCAN relaxed the cells to zero pressure, though a cube keeps a shear stress of about 1 GPa, and aged them: it put a vacancy (neutral, and +2) or a proton at each O, or a hydride beside each metal atom, relaxed, undid that and relaxed again, and kept any form that was over 0.04 eV lower with no O–O or metal–metal bond. A wider search can still find lower ones. A sputtered or ALD film isn't made so, and its structure may differ.", "known_errors": "At 34 sites r²SCAN's search was repeated with twice the effort and another seed. Of their 60 forms, 49 kept their energy within 0.05 eV. Seven came out lower, by up to 0.4 eV (about 30% of r²SCAN's gap), and four higher, by up to 0.75. Forms in five compositions were relaxed again in cells eight times as large, in r²SCAN at the lower cutoff and with no new search. Some bare vacancies then gave their electrons to the band, and fell by 0.4 to 1.5 eV (30% of r²SCAN's gap or more), so the small cell can hold forms that a film wouldn't. They were all three neutral ones whose filled level lay within 0.3 eV of the conduction edge, three of 13 from there to 0.7, and seven of nine at +1 within 0.6, but none of 13 deeper forms. With electrons kept at the defect, 39 levels moved by 0.05 eV (root mean square; 4% of that gap), and 81 formation energies by 0.06, but 20 others, in which more than five atoms move over 0.5 Å, by 0.18 (15%). At the same structures, 16 r²SCAN levels differed in VASP by 0.04 eV, and 40 formation energies by 0.07 (root mean squares; 3 and 5% of the gap). From each method's conduction edge, 29 levels lay on average 0.57 eV higher in r²SCAN than in the RPA with G₀W₀'s edge, and 0.40 higher in HSE06 (19 and 14% of G₀W₀'s gap). DD-PBE0's and HISS's differed from the RPA's by 2 and 5% of it (root mean squares), though their gaps are 17% wider. Those tests were made before the hydroxyl was searched at −1. With about twice the starts its energy stayed within 0.05 eV at 17 of 24 sites, fell at six, by up to 0.3 eV (about 25% of r²SCAN's gap), and rose at one, by 0.4. A site then also starts from the whole cell's other minima, which lowered about one in eight, by a median of 0.3 eV and up to 1.2. Others may be missed by as much. In cells eight times as large, 20 forms with two electrons trapped beside one H were relaxed again too. Five of the nine whose filled level lay over r²SCAN's conduction edge or within 0.3 eV of it gave them to the band, but none of 11 deeper ones. With their electrons kept, their levels moved by 0.05 eV (root mean square; 3% of r²SCAN's gap). With the hydroxyl, 13 r²SCAN levels differed in VASP by 0.02 eV (2% of the gap), and 11 lay on average 0.57 eV over the RPA's, HSE06's 0.36 over, DD-PBE0's 0.04 under and HISS's 0.06 over (19, 12, 1 and 2% of G₀W₀'s gap). The correction for images puts its whole charge at the H, which by a model of two point charges lowers its level by about 0.02 eV.", "lab_check": "We found no measured thermodynamic level or formation energy of this defect in an amorphous film, so those and their trends with composition are unchecked. r²SCAN and HSE06 make H a shallow donor in crystalline ZnO, In₂O₃ and β-Ga₂O₃, as H or muonium is observed to be, while DD-PBE0 and HISS put its (+1/−1) level 0.3 eV under β-Ga₂O₃'s conduction edge. In dense amorphous InGaZnO₄ each method makes the lowest H⁺ stabler than the lowest H⁻ up to the conduction edge, in all eight cells, and in HSE06 no neutral atom was stable at any of 58 sites, as measured carriers and muons imply. A hydroxyl beside two trapped electrons, which was searched after that check, is stabler than the cell's lowest H⁺ at the edge in one of them in DD-PBE0 and HISS, and in none in r²SCAN or HSE06. With no bar set, H⁻'s filled level there (at the 50 or so sites where it stood out from the valence band) was on average 27% shallower in HSE06 than a measured state that grows with H but may be OH's, and 3 to 6% deeper in HISS and DD-PBE0. Five of hydrogen's harmonic wavenumbers in crystalline ZnO and In₂O₃ were 5.3% from measured ones in r²SCAN (root mean square, with the stretches' anharmonicity taken out), which just misses our bar of 5%. HSE06's gap of amorphous InGaZnO₄ is 21% under measured ones, and DD-PBE0's and HISS's are 8 to 9% over.", "cell": {"atoms": "In24 Ga24 Zn24 O96", "side_Å": 12.85, "film's_density_g/cm³": 5.84}, "site": "cell 7, site 124, an O that was chosen at random, apart from its cell's others", "cell's_gap_eV": {"r²SCAN": 1.25, "HSE06": 2.35, "DD-PBE0": 3.3, "HISS": 3.25, "HSE06, relaxed": 2.42}, "calculated_static_permittivity_in_the_correction": 13.1, "charges": [{"charge": "+1", "starting_structures": "55, of which 12 went to another place or bonding", "hydrogen_is": "a hydroxyl", "hydrogen": [{"nearest_O_Å": 1.007, "next_O_Å": 1.57, "between_those_O_Å": 2.58, "nearest_O's_metals": "Zn at 1.99 Å (4 O), Zn at 2.04 Å (6 O), In at 2.15 Å (6 O)", "Bader_charge_e": 0.62}], "from_the_chosen_site_Å": 3.11, "film's_change": {"furthest_move": "Zn by 0.63 Å", "move_over_0.5_Å": "1 Zn", "bonds_broken": "1 Ga–O and 1 Zn–O"}, "atoms_within_3.5_Å_xyz": "H 0.00 0.00 0.00; O 0.84 -0.53 0.16; O -1.40 0.72 -0.09; Zn 0.36 -0.97 2.04; Zn -0.44 1.97 -1.17; Zn -2.18 -0.75 -1.16; Zn 0.86 -2.23 -0.97; In 2.75 0.26 -0.44; O 1.61 2.11 -1.17; O -0.18 -2.72 1.23; O 1.70 -0.91 -2.30; O -1.46 -0.42 2.65; O -1.01 -1.69 -2.40; In -2.26 1.33 1.74; Ga 0.17 -0.54 -3.26; O 1.65 0.08 2.96; O -0.29 1.31 -3.12", "H's_wavenumbers_cm⁻¹": [2855, 1112, 1055], "formation_energy_eV": {"r²SCAN": -1.12, "HSE06": -0.97, "DD-PBE0": -0.59, "HISS": -0.73, "HSE06, relaxed": -0.92}, "of_which_the_images'_correction_in_r²SCAN_eV": 0.1, "to_add_for_a_free_energy_eV": {"for its H, against 0.05 bar of H₂": {"100 °C": 0.43, "250 °C": 0.56}}}, {"charge": "0", "searched_without": "any start from the hydroxyl beside trapped electrons, which with one electron may be a form too, and the lowest", "starting_structures": "2, of which 1 trapped their charge elsewhere in the film and 1 gave electrons to the conduction band", "no_form": "r²SCAN found none here, and the hybrids weren't tried."}, {"charge": "−1", "searched_as": "H⁻ on metal", "starting_structures": "45, of which 16 gave electrons to the conduction band and 6 went to another place or bonding", "hydrogen_is": "H on metal", "hydrogen": [{"nearest_O_Å": 2.681, "its_metals": "In at 1.89 Å (5 O), In at 1.90 Å (5 O)", "Bader_charge_e": -0.47}], "from_the_chosen_site_Å": 3.37, "film's_change": {"furthest_move": "O by 1.85 Å", "move_over_0.5_Å": "6 O and 2 Zn", "bonds_broken": "3 In–O and 3 Zn–O", "bonds_made": "1 In–O and 3 Zn–O"}, "atoms_within_3.5_Å_xyz": "H 0.00 0.00 0.00; In -1.26 0.66 -1.24; In 0.50 -0.99 1.54; O -1.33 2.32 0.16; O 2.33 1.42 0.14; O 2.31 -1.41 0.41; Ga 2.63 -0.09 -0.88; Ga -1.84 1.29 1.65; O -0.99 -1.21 -2.33; O -0.19 -2.76 0.50; O -2.80 0.13 0.39; O -1.37 -0.37 2.45; O 1.51 -0.17 -2.39; Zn -1.07 -2.82 -1.16; O 1.50 0.35 2.89; O -0.45 2.11 -2.60", "H's_wavenumbers_cm⁻¹": [1590, 800, 669], "highest_filled_Kohn–Sham_level_with_over_8%_on_H,_where_near_or_over_the_valence_edge_eV": {"HSE06": -2.34, "HISS": -3.18, "HSE06, relaxed": -2.39}, "formation_energy_eV": {"r²SCAN": 0.87, "HSE06": 0.69, "DD-PBE0": 0.28, "HISS": 0.33, "HSE06, relaxed": 0.67}, "of_which_the_images'_correction_in_r²SCAN_eV": 0.11}, {"charge": "−1", "searched_as": "a hydroxyl beside two trapped electrons", "starting_structures": "93, of which 6 went to another place or bonding, 62 gave electrons to the conduction band and 3 trapped their charge elsewhere in the film", "hydrogen_is": "a hydroxyl", "hydrogen": [{"nearest_O_Å": 0.983, "next_O_Å": 1.8, "between_those_O_Å": 2.78, "nearest_O's_metals": "Ga at 1.96 Å (4 O), Zn at 2.03 Å (4 O), In at 2.48 Å (5 O)", "Bader_charge_e": 0.59}], "trapped_electrons": {"of_the_highest_filled_level": "In with 5 O has 19% (and gains 0.55 e), In with 5 O has 17% (and gains 0.48 e)", "closest_of_those_metals": "In–In at 2.94 Å, against 3.65 in the perfect film"}, "from_the_chosen_site_Å": 0.88, "film's_change": {"furthest_move": "O by 1.88 Å", "move_over_0.5_Å": "2 O and 1 Zn", "bonds_broken": "1 In–O and 2 Zn–O", "bonds_made": "1 Zn–O"}, "atoms_within_3.5_Å_xyz": "H 0.00 0.00 0.00; O -0.50 0.78 -0.32; O 1.05 -1.40 0.43; Zn 1.86 0.26 1.31; Ga 0.88 1.87 -1.21; O 2.23 0.86 -0.57; Zn -1.52 1.81 1.09; Ga -0.39 -2.55 0.69; Zn 1.80 -1.35 -1.49; In -1.74 -0.46 -2.08; O -1.38 -2.28 -0.80; O 0.27 -1.03 -2.81; O -1.49 -2.11 2.10; O -3.28 0.05 -0.62; O 1.70 2.00 2.07; O 0.57 -0.15 3.35; O -2.43 0.56 2.33", "H's_wavenumbers_cm⁻¹": [3346, 1046, 971], "trapped_electrons'_Kohn–Sham_level_eV": {"r²SCAN": -0.05, "HSE06": -0.56, "DD-PBE0": -1.38, "HISS": -1.0}, "formation_energy_eV": {"r²SCAN": 1.08, "HSE06": 0.78, "DD-PBE0": 0.4, "HISS": 0.52}, "of_which_the_images'_correction_in_r²SCAN_eV": 0.08, "to_add_for_a_free_energy_eV": {"for its H, against 0.05 bar of H₂": {"100 °C": 0.45}}, "relaxed_at_+1,_in_r²SCAN_at_the_lower_cutoff": {"over_the_form_given_at_+1_eV": 0.61, "film's_furthest_atom_from_its_first_place_Å": 0.39}}], "level_(+1/−1)_from_the_conduction_edge_eV": {"r²SCAN": 1.0, "HSE06": 0.83, "DD-PBE0": 0.44, "HISS": 0.53, "HSE06, relaxed": 0.79}, "that_level_with_each_form_at_−1_eV": {"searched as H⁻ on metal": {"r²SCAN": 1.0, "HSE06": 0.83, "DD-PBE0": 0.44, "HISS": 0.53, "HSE06, relaxed": 0.79}, "searched as a hydroxyl beside two trapped electrons": {"r²SCAN": 1.1, "HSE06": 0.87, "DD-PBE0": 0.49, "HISS": 0.62}}, "stable_charge_at_the_conduction_edge,_before_any_hop": {"r²SCAN": "+1", "HSE06": "+1", "DD-PBE0": "+1", "HISS": "+1", "HSE06, relaxed": "+1"}, "those_methods_agree_on_it": true, "notes": ["In the first form at −1, the film doesn't go back once the defect is undone, but in r²SCAN stays 0.44 eV over where it began.", "In the second form at −1, in r²SCAN, the highest filled level lies over the conduction edge or within 0.3 eV of it, so in a larger cell the band may take its electrons.", "In the second form at −1, relaxing in HSE06 led to another structure, with a move of 0.5 Å, so that has no value.", "In the second form at −1, a start whose charge was trapped further off, and so doesn't count as this defect's, lay 0.2 eV lower in the search.", "In the second form at −1, the film doesn't go back once the defect is undone, but in r²SCAN stays 0.53 eV over where it began."], "note_on_the_runs": "A run of rough relaxations has up to four, with the time of all and the steps of the longest.", "run_times": ["rough r²SCAN relaxations of a search, in our DFT code, 32 runs (168 to 169 atoms): 43 to 544 s each on 8 vCPUs (AMD EPYC, Intel Xeon).", "relaxations with a learned potential, and not DFT, 2 runs (169 atoms): 3 to 8 s each on one shared H100.", "r²SCAN relaxation and single point, in our DFT code, 5 runs (168 to 169 atoms): 142 to 675 s each on 8 vCPUs (AMD EPYC, Intel Xeon).", "single points in HSE06, DD-PBE0, HISS, with the search for lower states, in our DFT code, 3 runs (168 to 169 atoms): 38 to 42 s each on one H200.", "HSE06 relaxation and single point, in our DFT code, 2 runs (168 to 169 atoms): 21 to 26 s each on one H200.", "r²SCAN force constants by finite differences, in our DFT code, 3 runs (169 atoms): 195 to 847 s each on 8 vCPUs (AMD EPYC, Intel Xeon).", "HSE06 relaxation and single point, in our DFT code, 2 runs (169 atoms): 27 s each on one H100.", "the molecule H₂ in each method, in our DFT code (2 atoms): 114 s on 8 vCPUs (AMD EPYC).", "rough r²SCAN relaxations of a search, in our DFT code, 26 runs (168 to 169 atoms): 106 to 1,045 s each on 4 vCPUs (AMD EPYC, Intel Xeon).", "single points in HSE06, DD-PBE0, HISS, with the search for lower states, in our DFT code (169 atoms): 48 s on one H100.", "r²SCAN relaxation and single point, in our DFT code (168 atoms): 13 s on one H200.", "single points in r²SCAN, HSE06, DD-PBE0, HISS, with the search for lower states, in our DFT code (168 atoms): 134 s on one H200.", "single points in HSE06, with the search for lower states, in our DFT code (168 atoms): 43 s on one H200."]}